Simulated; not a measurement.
{"formula": "La2O2Te", "space_group": "I4/mmm", "property": "core-level shift in X-ray photoemission", "of": {"line": "La 3d", "reference": "fcc lanthanum, in space group 225"}, "method": {"name": "r²SCAN without spin–orbit coupling, with a core electron taken out of one atom in a supercell of 45 atoms, and the valence electrons relaxed (ΔSCF). Our own script subtracts the reference crystal's result", "program": "VASP 6.6.1, with our DFT code and pydefect 0.10.1 for a charged supercell's images", "known_error": "We have set no line of La against a measurement, and it may miss by more than other elements' did. In our tests on 16 lines of oxides with a gap, 11 shifts were 0.4 to 1.5 eV above the measured ones, by 1.1 on average, and the others, which were Ti's and those of the narrow-gap Bi₂O₂Se, were up to 0.8 below them."}, "notes": ["The hole leaves the supercell charged. The screening part includes a correction of +0.34 eV for its periodic images, with the electrons' permittivity of 5.6 to 6.5 that our DFT code gives in r²SCAN.", "Counted from the valence band's top, as the known error's measurements of such crystals are too, a shift tells as much of that top as of the atom's charge. Counted from the Fermi level, as most spectra are, the line would lie higher by up to that top's real distance from the conduction band. The top is r²SCAN's, whose error differs between kinds of state, so a small shift between two crystals with unlike tops may be the functional's.", "A real line of La is often split, since a hole can change the filling of the f shell or couple to it, and this gives only one energy for it. The shell needn't screen the hole here as it does in the reference, which can itself shift the line by 1 eV or more. In our tests, a second code's shift was 0.7 eV lower than VASP's for La in LaN, and 1.2 for Ce in CeO₂.", "If the valence band's top is mainly of the p states of Te, spin–orbit coupling would raise it, and the shift with it, by tenths of an eV.", "A positive shift is a higher binding energy than the reference's. The initial-state part is from the level's depth in the ground state, and the screening part is positive where the hole is screened less well than in the reference. Satellites, vibrations and surfaces are left out.", "The level's depth is from the crystal's own cell, and the screening part from two runs of the supercell with the same settings, with the hole and without. There the hole's atom is a species of its own, and the others may have softer PAW files.", "The reference was calculated at its structure as relaxed in r²SCAN.", "The remaining notes are on the crystal's structure and ground state.", "The gap in r²SCAN is typically 20 to 30% too narrow, by our tests.", "With spin–orbit coupling a gap in r²SCAN is usually too narrow, so it needn't be nearer the real one than the gap without."], "caution": "Some of these results are doubtful; see the notes after them.", "structure": {"cell": {"a": 4.131, "c": 13.159}, "sites": [["La", "4e", 0, 0, 0.3409], ["O", "4d", 0, 0.5, 0.25], ["Te", "2a", 0, 0, 0]], "relaxed_in": "r²SCAN", "starting_structure": "a measured one from the Crystallography Open Database"}, "values": {"binding_energy_shift_eV": 0.99, "initial_state_part_eV": -1.58, "screening_part_eV": 2.57, "counted_from": "the valence band's top", "reference_counted_from": "the Fermi level"}, "ground_state": {"method": "r²SCAN", "program": "our DFT code", "energy_above_hull_meV_per_atom": 0, "magnetic_order": "none"}, "notes_on_the_results": {"notes": ["Only the shift is given, since we have no measured line of the reference to set a scale.", "In r²SCAN, whose gaps are usually too narrow, the hole pulls an empty level down to the valence band, and 0.1 electrons fall into it. That makes the energy less sure than usual. If a real hole does so too, its line has satellites, and this is the energy of its best screened part."]}, "run_times": {"this_property": ["Our DFT code, r²SCAN DFPT permittivity and Born charges with their ground state (5 atoms, 147 k-points, 147-point k-mesh for the density and further k-points of its own for the field's response): 16 s on 4 vCPUs (AMD EPYC).", "pydefect, image-charge correction: 2 s on 4 vCPUs (Intel Xeon).", "Its runs, timed or not, include those on its reference."]}}